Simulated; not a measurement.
{"defect": "interstitial H", "place": "3.3 Å into the h-BN from interface 2, monolayer WSe₂ over h-BN", "stack": "h-BN on monolayer WSe₂", "series": ["interstitial H in a stack of h-BN on monolayer WSe₂, by its depth at interface 2, monolayer WSe₂ over h-BN"], "model": "The clean cell has 216 atoms and is 13.2 × 11.4 Å in the plane. It repeats 6 Å of monolayer WSe₂ and 10 Å of h-BN, with no vacuum. The periodic stack alternates unstrained monolayer WSe₂ with three layers of h-BN, which are turned to fit its cell and compressed by about 0.4%. No bond crosses the van der Waals gaps. Its atoms and its period were relaxed in r²SCAN+rVV10, from one relative shift of the layers.", "method": "Plane-wave PAW DFT in our DFT code, with waves that fade out about a cutoff of 510 eV and end at 561, the one k-point (¼, ¼, ¼) and 0.01 eV of Gaussian smearing. The meta-GGA r²SCAN and the screened hybrid HSE06 each relaxed all the atoms, at a fixed lattice. In this stack r²SCAN has rVV10 and HSE06 has D3(BJ), and the others have no dispersion. In the model that corrects for periodic images, the sheet has its bulk crystal's permittivities over one layer's spacing, and a further 0.6 Å of vacuum, with smoothed edges, parts it from the insulator on each side. That width was fitted to the far atoms' potentials in 58 charged states of such stacks with glasses, and in five with h-BN. The learned potential PET-MAD, which knows no charge, relaxed 74 starts near this site and proposed 31 forms. Rough neutral single points, and then the relaxed states' orbitals, suggested which charges could be stable with the Fermi level between about -1.5 and 3.3 eV on HSE06's scale below. No charge past ±4 was tried, nor past ±2 in a cell that differs from the clean one only by an O atom or an added H. r²SCAN relaxed the likeliest forms, and some that were built by rule, with the charge +1, 0 or −1. In each charge that it held, it also relaxed any new form among the lowest two that another learned potential found from those forms and 32 or more distortions. That search had two rounds, whose starts and forms are counted together, repeats included. The second had more and other distortions, and handed up to twice as many forms to r²SCAN. HSE06 relaxed the lowest of them and further starts, with the charge +1, 0 or −1. Each charge's lowest state was then solved again, in every functional, with a free spin and a search for lower electronic states. A charge counts only if it stays at the defect. Its periodic images are removed by this study's own solution of Komsa and Pasquarello's model, with a Gaussian charge and a fitted dipole between layers of calculated permittivity, lined up at the far atoms. As a check, HSE06 relaxed each state again in a cell of twice the area, without that search. A layer's band edges are calculated apart, in the same functional on a k-mesh, and lined up by the potential at its inner atoms. They are the bulk material's, and lack a thin layer's confinement, though a monolayer's are those of the lone sheet. A crystal's have r²SCAN's shift from spin–orbit coupling, which nothing else has, and a glass's lie in the tails of its bands. No energy has vibrations or temperature.", "known_errors": "Against 10 measured levels of dangling bonds at Si and SiC under SiO₂, HSE06 was 0.58 eV off on average (28% of the gap). That failed our check, as it did no better between like cases than predicting no change. On Si its +1/0 levels were on average 0.31 eV too low (28%), and its 0/−1 levels 0.13 eV too high (12%). On SiC those of a C adatom over a second-layer C, which may not be the measured centre, were 2.01 eV too high (62%). Against 46 measured levels of main-group defects in bulk crystals, placed in the middle of such stacks' channels, HSE06 gave a value for 43, and was 0.13 eV off on average (7% of the gap). That missed our marks, but beat predicting no change between like cases. Against 24 measured levels of transition metals placed likewise, HSE06 was 0.18 eV off on average (13% of the gap). That passed our check. Against 9 measured levels in insulators, which are less surely assigned, HSE06 gave a value for 7, and was 0.54 eV off on average (8% of the insulator's calculated gap), mostly too low. That missed our marks, but beat predicting no change between like cases. Against 36 measured valence offsets at insulators, HSE06 was 0.73 eV off on average (36% of their size), mostly too low. That missed our marks, but beat predicting no change between like cases. HSE06's isotropic hyperfine couplings were a median of 22% from 9 measured ones. That missed our marks, but beat predicting no change between like cases. A 4×4 k-mesh moved r²SCAN's formation energies of seven defects by up to 0.03 eV (about 1%) in a stack on Si that is 12 Å wide, and a Si vacancy's by 0.18 eV (about 5%) in one of 11 Å. The search for forms had one round unless the method says two, and it can miss a lower one, above all in a glass. After one round, a harder search put some charge over 0.1 eV lower in r²SCAN in 18 of 70 random defects, by 0.55 eV on average (19% of those formation energies) and up to 1.3. After two, a third round did so in 8 of 50 others, by 0.47 eV on average (23% of those formation energies) and up to 1.0. A state with fewer than two unpaired electrons had our DFT code's light search for lower electronic states, and its standard one lowered none of 180 such states. In 139 defects, VASP's r²SCAN levels on the same structures differed by 0.02 eV on average (0.8% of the first layer's HSE06 gap).", "notes": ["In HSE06's charge +1, 0 and −1 the whole sheet has slid along the film, as only so small a cell allows. That is in its energy.", "In HSE06's charge +1, 0 and −1 the atoms that have moved or rebonded reach nearly or right across the cell, so that form may need its own periodic images. ", "The defect may have further levels in its own layer's wider gap, since a charge whose orbital lies in the bands of monolayer WSe₂ can't be kept on it here.", "At a level outside the gap of monolayer WSe₂, one of the two charges would in time give its carrier to those bands. It stays at the defect here, since this thin cell's gap is wider or its own atoms hold it.", "In HSE06's charge −1 one of the h-BN's layers has slid by 1.4 Å, as only so small a cell allows. That is in its energy, but not in the distortions."], "conventions": "Edges, levels and orbitals count from each functional's own valence edge of monolayer WSe₂, where that layer comes nearest to the defect. A formation energy has the Fermi level there, and exchanges atoms with H₂ molecules. Atoms keep their numbers in the clean stack. The near atoms' places count from the defect's centre, with z across the layers. Each is at its periodic image nearest that, so a bond may cross the cell's edge. An IAO charge is an atom's charge in our DFT code's intrinsic atomic orbitals. A distortion leaves out any shift of the whole sheet against the film, or between the layers of h-BN.", "band_edges_eV": {"HSE06": {"monolayer WSe₂": {"valence": 0.0, "conduction": 1.75}, "h-BN": {"valence": -1.51, "conduction": 4.02}}, "HISS": {"monolayer WSe₂": {"valence": 0.0, "conduction": 1.82}, "h-BN": {"valence": -1.82, "conduction": 4.42}}, "TASK": {"monolayer WSe₂": {"valence": 0.0, "conduction": 1.49}, "h-BN": {"valence": -1.32, "conduction": 4.57}}, "r²SCAN": {"monolayer WSe₂": {"valence": 0.0, "conduction": 1.41}, "h-BN": {"valence": -1.11, "conduction": 3.62}}, "G₀W₀ from HSE06, in the bulk crystal, on HSE06's scale, with no like correction to the defect's levels": {"known_error": "G₀W₀'s edges aren't shown to be better than the hybrids'. It has no vertex terms or vibrations, its gap of Si is 1.41 eV, or 26% over the 1.12 measured at room temperature, and a start from r²SCAN made seven crystals' gaps 6 to 15% narrower.", "h-BN": {"valence": -2.52, "conduction": 4.22}}}, "lowest held charges as the Fermi level rises through the gap of monolayer WSe₂": {"HSE06": ["+1", "−1"], "HISS": ["+1", "−1"], "TASK": ["+1", "−1"], "r²SCAN": ["+1", "−1"]}, "charge_transition_levels": [{"charges": "+1/0", "eV": {"HSE06": 2.18, "HISS": 2.47, "TASK": 2.19, "r²SCAN": 1.87}, "against monolayer WSe₂": {"over the conduction edge": ["HSE06", "HISS", "TASK", "r²SCAN"]}, "in_HSE06": {"both_charges_can_be_the_lowest": false, "mass_weighted_distortion_angstrom_root_u": 2.3, "note": "The two charges differ in their bonds, so the distortion and any relaxation energy include that rebonding, which may have a barrier.", "from the edges of monolayer WSe₂, eV": {"over_valence": 2.18, "under_conduction": -0.44}, "from the edges of h-BN, eV": {"over_valence": 3.69, "under_conduction": 1.83}}}, {"charges": "+1/−1", "eV": {"HSE06": 1.41, "HISS": 1.64, "TASK": 1.29, "r²SCAN": 1.18}, "against monolayer WSe₂": {"in the gap": ["HSE06", "HISS", "TASK", "r²SCAN"]}, "in_HSE06": {"both_charges_can_be_the_lowest": true, "note": "The two charges differ in their bonds, so the distortion and any relaxation energy include that rebonding, which may have a barrier.", "from the edges of monolayer WSe₂, eV": {"over_valence": 1.41, "under_conduction": 0.34}, "from the edges of h-BN, eV": {"over_valence": 2.92, "under_conduction": 2.61}}}, {"charges": "0/−1", "against monolayer WSe₂": {"in the gap": ["HSE06", "HISS", "TASK", "r²SCAN"]}, "in_HSE06": {"both_charges_can_be_the_lowest": false, "note": "The two charges differ in their bonds, so the distortion and any relaxation energy include that rebonding, which may have a barrier.", "from the edges of monolayer WSe₂, eV": {"under_conduction": 1.11}, "from the edges of h-BN, eV": {"over_valence": 2.15, "under_conduction": 3.38}, "at the fixed atoms of charge 0": {"vertical_level_eV": 1.81, "relaxation_energy_eV": 1.17}, "at the fixed atoms of charge −1": {"vertical_level_eV": -0.17}}}], "charge_states": [{"charge": "+1", "formation_energy_eV": {"HSE06": 0.44, "HISS": 0.41, "r²SCAN": 0.68}, "in_HSE06": {"net_spin_moment_mu_B": 0, "atoms": [{"atom": "H217", "bonds_angstrom": {"N155": 1.036}, "iao_charge": 0.36}], "new_bonds_angstrom": {"N155–H217": 1.04}, "largest_move_of_a_host_atom_angstrom": {"within 5 Å": 0.7, "beyond": 0.7}, "included_correction_for_periodic_images_eV": 0.2, "near_atoms_angstrom": {"H217": [-0.4, -1.08, 0.15], "B160": [0.09, 0.34, 1.44], "N155": [-0.4, -1.08, 1.18], "N162": [0.07, 0.28, -1.92], "N188": [1.49, 0.56, 1.48], "N161": [-0.87, 1.38, 1.49], "B153": [-0.4, -1.08, -1.98], "B186": [1.49, 0.56, -1.92], "B159": [-0.88, 1.38, -1.92], "B154": [0.58, -2.21, 1.44], "B127": [-1.88, 1.44], "B187": [2.44, -0.53, 1.48], "B131": [-2.29, 1.11, 1.48], "N156": [0.54, -2.17, -1.92], "N129": [-1.82, -1.35, -1.92], "B136": [1.96, 1.93, 1.49], "B109": [-0.4, 2.75, 1.49]}}, "higher_forms_without_the_electronic_search": {"r²SCAN": [{"eV_higher": 0.08, "net_spin_moment_mu_B": 0, "new_bonds_angstrom": {"N111–H217": 1.04}}]}}, {"charge": "0", "formation_energy_eV": {"HSE06": 2.63, "HISS": 2.88, "r²SCAN": 2.55}, "in_HSE06": {"net_spin_moment_mu_B": 1, "atoms": [{"atom": "H217", "bonds_angstrom": {"B160": 1.376}, "iao_charge": 0.12}], "new_bonds_angstrom": {"B160–H217": 1.38}, "largest_move_of_a_host_atom_angstrom": {"within 5 Å": 1.05, "beyond": 1.05}, "hirshfeld_spins": {"H217": 0.29, "B160": 0.12, "N155": 0.11, "N161": 0.11}, "hyperfine_couplings_MHz": [{"atom": "H217", "isotope": "H-1", "isotropic": 973.4, "principal_values": [966.3, 966.4, 987.6]}, {"atom": "B160", "isotope": "B-11", "isotropic": -29.3, "principal_values": [-37.2, -37.2, -13.4]}, {"atom": "N155", "isotope": "N-14", "isotropic": 13.0, "principal_values": [6.2, 6.7, 26.0]}, {"atom": "N161", "isotope": "N-14", "isotropic": 13.0, "principal_values": [6.3, 6.7, 25.9]}], "localised_orbitals": [{"eV": 1.5, "spin": "down", "filling": 0.0, "share_on_the_near_atoms": 0.83, "largest_shares": {"H217": 0.34, "N155": 0.09, "N161": 0.09, "N188": 0.09}}], "included_correction_for_periodic_images_eV": 0.0, "near_atoms_angstrom": {"H217": [0.0, 0.0, 0.0], "B160": [0.0, 0.0, 1.38], "N162": [0.0, 0.0, -2.03], "N155": [-0.48, -1.38, 1.56], "N161": [-0.96, 1.1, 1.56], "N188": [1.43, 0.28, 1.56], "B153": [-0.47, -1.98], "B186": [1.42, 0.28, -1.98], "B159": [-0.95, 1.1, -1.98], "B127": [-1.89, -1.64, 1.51], "B109": [-0.48, 2.45, 1.51], "B187": [2.36, -0.82, 1.52], "B136": [1.89, 1.52], "B131": [-2.36, 0.82, 1.53], "B154": [0.47, -2.46, 1.53], "N156": [0.47, -2.45, -1.94], "N129": [-1.89, -1.94]}}, "higher_forms_without_the_electronic_search": {"HSE06": [{"eV_higher": 0.08, "net_spin_moment_mu_B": 1, "new_bonds_angstrom": {"B109–H217": 1.44}}]}}, {"charge": "−1", "formation_energy_eV": {"HSE06": 3.27, "HISS": 3.69, "r²SCAN": 3.05}, "in_HSE06": {"net_spin_moment_mu_B": 0, "atoms": [{"atom": "H217", "bonds_angstrom": {"B109": 1.353, "B159": 1.368}, "bond_angles_degrees": [179.4], "iao_charge": -0.04}], "new_bonds_angstrom": {"B109–H217": 1.35, "B159–H217": 1.37}, "largest_move_of_a_host_atom_angstrom": {"within 5 Å": 1.47, "beyond": 2.05}, "included_correction_for_periodic_images_eV": 0.21, "near_atoms_angstrom": {"B160": [-0.52, -0.53, 1.49], "N188": [0.9, -0.26, 1.48], "B153": [-0.5, -0.51, -1.9], "N162": [-0.02, 0.83, -1.87], "N161": [-1.46, 0.54, 1.46], "H217": [-0.98, 1.93, -0.2], "B136": [1.37, 1.11, 1.48], "B109": [-0.98, 1.92, 1.15], "N156": [0.44, -1.61, -1.93], "B186": [1.37, 1.11, -1.9], "N155": [-0.98, -1.9, 1.53], "B159": [-0.98, 1.93, -1.57], "B187": [1.84, -1.34, 1.48], "N129": [-1.92, -0.79, -1.89], "B131": [-2.86, 0.28, 1.47], "B154": [-0.04, -2.98, 1.5], "B127": [-2.4, -2.16, 1.51]}}, "higher_forms_without_the_electronic_search": {"r²SCAN": [{"eV_higher": 0.29, "net_spin_moment_mu_B": 0, "new_bonds_angstrom": {"B160–H217": 1.21}}, {"eV_higher": 0.35, "net_spin_moment_mu_B": 0, "new_bonds_angstrom": {"B159–H217": 1.21}}]}}], "agreement_of_the_functionals": {"formation_energies_of_one_sign": "3 of 3"}, "run_times": ["r²SCAN relaxation in our DFT code, 39 runs (216 to 217 atoms): 44 to 525 s each on 16 vCPUs (AMD EPYC, Intel Xeon).", "search of the defect's forms with the learned potential PET-MAD, 2 runs (217 atoms): 462 to 572 s each on 16 vCPUs (AMD EPYC).", "r²SCAN single point with a search for lower states in our DFT code, 5 runs (216 to 217 atoms): 155 to 584 s each on 16 vCPUs (AMD EPYC, Intel Xeon).", "r²SCAN rough single points on the proposed forms in our DFT code, 8 runs (217 atoms): 61 to 137 s each on 16 vCPUs (AMD EPYC, Intel Xeon).", "relaxations with a learned potential, and not DFT, 6 runs (217 atoms): 6 to 20 s each on one shared H100.", "HSE06 relaxation in our DFT code, 4 runs (216 to 217 atoms): 590 to 932 s each on 16 vCPUs (AMD EPYC, Intel Xeon).", "HSE06 single point with a search for lower states in our DFT code (216 atoms): 38 s on one H200.", "HSE06 relaxation in our DFT code, 5 runs (217 to 433 atoms): 26 to 77 s each on one H100.", "HSE06 single point with a search for lower states in our DFT code, 5 runs (217 atoms): 33 to 38 s each on one H100.", "HISS single point with a search for lower states in our DFT code, 3 runs (217 atoms): 50 to 57 s each on one H100.", "HISS single point with a search for lower states in our DFT code (216 atoms): 53 s on one H200.", "TASK single point with a search for lower states in our DFT code, 3 runs (217 atoms): 13 to 18 s each on one H100.", "TASK single point with a search for lower states in our DFT code (216 atoms): 219 s on 16 vCPUs (AMD EPYC).", "r²SCAN relaxation in our DFT code (216 atoms): 12 s on one H100."]}